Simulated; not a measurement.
{"formula": "BaTiO3", "space_group": "Pm-3m", "property": "point defect", "of": {"defect": "O vacancy"}, "method": {"name": "r²SCAN supercell at one k-point, searched from several starting structures in PBEsol, corrected for its size, and set against HSE06's band edges", "program": "VASP 6.6.1, with our DFT code for the band edges and the permittivity, and pydefect 0.10.1 for the correction", "known_error": "Seven anion vacancies' levels were 0.6 eV from measured ones on average; formation energies were 0.5 eV off for Schottky and Frenkel pairs, nearly all in halides, and a like calculation of neutral oxygen vacancies was 0.8 eV off."}, "notes": ["The remaining notes are on the crystal's structure and ground state.", "A measured crystal that otherwise matches it is reported with a distortion to a lower symmetry, which the calculated one lacks.", "The crystal lies 9 meV per atom above another structure of this formula, a measured one (COD 9016624) in space group R3m.", "A real form can lie above another if it is made at high pressure or temperature. DFT can also misrank two forms, as r²SCAN puts rutile above anatase, and hcp Co above bcc.", "The gap in r²SCAN is typically 20 to 30% too narrow, by our tests."], "caution": "Some of these results are doubtful; see the notes after them.", "structure": {"cell": {"a": 3.994}, "sites": [["Ba", "1a", 0, 0, 0], ["Ti", "1b", 0.5, 0.5, 0.5], ["O", "3c", 0, 0.5, 0.5]], "relaxed_in": "r²SCAN", "starting_structure": "a calculated one from the Materials Project"}, "values": {"stable_charges": null, "transition_levels": null, "formation_energy_with_fermi_level_at_valence_band_top_eV": null, "formation_energy_with_fermi_level_in_mid_gap_eV": null}, "ground_state": {"method": "r²SCAN", "program": "our DFT code", "energy_above_hull_meV_per_atom": 9, "magnetic_order": "none"}, "notes_on_the_results": {"notes": ["The perfect crystal gains by a distortion that a defect or a carrier set off in another calculation, so it is probably unstable at 0 K, and these numbers are for the undistorted form.", "Charges from +2 to 0 were calculated, in a supercell of 60 atoms whose images lie 9.8 Å apart. There, at one mean-value k-point, away from Γ, VASP relaxed six defect structures with PBEsol, and then, with r²SCAN, the best at each charge that the defect held. A relaxation stops, often at its first step in the second functional, once it is predicted to gain under 4 meV more in the first or 8 meV in the second, and that gain is counted. One that runs out of steps may have up to 50 meV left. The size correction (after Kumagai and Oba) uses a static permittivity taken as over 200. In our DFT code's perturbation theory with r²SCAN a polar vibration is imaginary, at 226i cm⁻¹, so the crystal has no static permittivity of its own, and that vibration is taken as real and very soft.", "In our DFT code's perturbation theory with r²SCAN a polar vibration at Γ is imaginary, at 226i cm⁻¹, so the crystal would distort, unless zero-point motion or heat holds it. The numbers below are for its undistorted form, and may include some of that distortion's gain. Any correction for the cell's size uses a stand-in for its permittivity. So they are printed only as calculated, and, whatever is said below, none counts as a value.", "The band edges are HSE06's, by our DFT code, 3.2 eV apart. Aligned by the mean electrostatic potential, HSE06's valence-band top lies 0.71 eV below r²SCAN's, and its conduction-band bottom 0.39 eV above r²SCAN's, whose gap is 2.12 eV with the supercell's settings. Unless it is said below, a deep level stays put while those edges move, so its depth changes by that edge's shift.", "As the Fermi level rises through the gap, the defect's charge goes from +2 to +1, then 0. (+2/+1) is shallow: no deeper state of its electron was found, and a hydrogen-like model with a calculated band mass of 0.93 free-electron masses binds it by under 0.01 eV. (+1/0) is shallow: no deeper state of its electron was found, and a hydrogen-like model with a calculated band mass of 0.93 free-electron masses binds it by under 0.01 eV. No negative state was found to be stable in the gap.", "At a charge of +2, its 2 nearest Ti (at first 2.00 Å away) move about 0.25 Å outwards.", "Formation energy: −3.19 eV with the Fermi level in mid-gap (−6.41 eV at the valence-band top and 0.03 eV at the conduction-band bottom), under the conditions of growth that favour the defect most, with a chemical potential, counted from the element at 0 K, of −5.33 eV for O, in equilibrium with solid Ba₄Ti₃O₁₀ from the Materials Project and solid Ti₂O from the Materials Project. Under the conditions that favour it least, it costs 4.23 eV more. Where the energy is below zero, the defect would form until it had moved the Fermi level.", "No run was made at a negative charge, since the search stops where PBEsol shows no level of the defect's own for more electrons, so such a state isn't ruled out."]}, "run_times": {"this_property": ["Our DFT code, r²SCAN single point (5 atoms, 128 k-points): 5 s on 4 vCPUs (AMD EPYC).", "Our DFT code, HSE06 single point (5 atoms, 128 k-points): 6 s on 16 vCPUs (AMD EPYC).", "Our DFT code, r²SCAN single point with band energies (5 atoms, 250 k-points, bands at 4 k-points): 5 s on 4 vCPUs (AMD EPYC).", "Our DFT code, r²SCAN DFPT Γ-point phonons, permittivity and Born charges with their ground state (5 atoms, 256 k-points, 256-point k-mesh for the density and further k-points of its own for the field's response): 17 s on 4 vCPUs (AMD EPYC).", "pydefect, finite-size charge corrections, 7 runs: 2 to 3 s each on 4 vCPUs, summing to 15 s.", "Its runs, timed or not, include those on the perfect crystal, and any on an element, but not those behind its hull of competing phases."]}}